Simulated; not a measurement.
{"formula": "Hf3ZnGa3", "space_group": "C2/m", "property": "plasma frequency and Fermi velocity", "method": {"name": "r²SCAN", "program": "The DFT code and BoltzTraP2 26.3.1", "known_error": "In our tests on 28 metals, its plasma frequencies missed the measured ones by 13% in the median and were mostly too high, most of all in the magnets Fe and FeSn, at 1.7 and 2.6 times the measured."}, "notes": ["BoltzTraP2 interpolated the bands from 1796 irreducible k-points. The sums over the Fermi surface are at 300 K, without spin–orbit coupling. The plasma frequency is Drude's, unscreened. All electrons are taken to have one mean free path λ, which isn't calculated. Correlations that make electrons heavier are left out."], "values": {"plasma_frequency_eV": 2.97, "rms_fermi_velocity_1e5_m_per_s": 3.88, "resistivity_times_mean_free_path_1e-16_ohm_m2": 23.3, "lowest_plasma_frequency_eV": 2.47, "highest_plasma_frequency_eV": 3.58, "resistivity_times_mean_free_path_along_best_axis_1e-16_ohm_m2": 16.1, "resistivity_times_mean_free_path_along_worst_axis_1e-16_ohm_m2": 32.4}, "structure": {"cell": {"a": 10.078, "b": 3.966, "c": 13.098, "beta": 109.01}, "sites": [["Hf", "4i", 0.0156, 0, 0.3722], ["Hf", "4i", 0.1071, 0, 0.9217], ["Hf", "4i", 0.2395, 0, 0.2235], ["Zn", "4i", 0.2667, 0, 0.6146], ["Ga", "4i", 0.3689, 0, 0.4557], ["Ga", "4i", 0.3844, 0, 0.9267], ["Ga", "4i", 0.4825, 0, 0.774]], "relaxed_in": "r²SCAN", "starting_structure": "a calculated one from the Alexandria database"}, "ground_state": {"method": "r²SCAN", "program": "dft", "energy_above_hull_meV_per_atom": 16, "magnetic_order": "none"}, "notes_on_the_results": {"notes": ["The plasma frequency is 3.58 eV at 7° from c, 2.75 at 7° from the normal to the bc plane and 2.47 along b, with a root mean square of 2.97. On their own k-mesh, these sums have 0.40 states per eV and atom at the Fermi level.", "The resistivity times λ is 16.1 × 10⁻¹⁶ Ω m² at 7° from c, 28.1 at 7° from the normal to the bc plane and 32.4 along b, with a harmonic mean of 23.3."]}, "run_times": {"this_property": ["r²SCAN single point with band energies, 7 runs (14 atoms, 200 k-points): from 13 s (bands at 82 k-points) to 86 s (bands at 1,796 k-points) on 16 vCPUs, summing to 5.7 min.", "BoltzTraP2, band interpolation and Boltzmann transport, 4 runs (14 atoms, 8 bands): from 3 s (82 irreducible k-points) to 24 s (1,796 irreducible k-points) on 4 vCPUs, summing to 36 s.", "Together these used 94 vCPU-minutes."]}}